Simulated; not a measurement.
{"formula": "Sc4ZrCo5", "space_group": "P4/mmm", "property": "magnetic moments under pressure", "method": {"name": "r²SCAN, from cells of slightly less and more volume with the shape and atoms relaxed, at 0 K", "program": "dft", "known_error": "In our tests of r²SCAN on three strongly magnetic metals, the net moment's fall with pressure was within 12% of the measured one in two of them, but three times too small in YFe₂, and in 29 crystals whose d ln m/d ln V was 1 or more, another meta-GGA found no magnetic order in half, and typically differed by a factor of two in the rest."}, "notes": ["The remaining notes are on the crystal's structure and ground state.", "r²SCAN puts the magnetic metals Cr, Fe and Co too low in energy beside many of their compounds, so one that has been made can seem unstable, most of all where that element is among its competing phases.", "r²SCAN can give a metal moments that are too large, or that the real one lacks, and can choose the wrong order."], "structure": {"cell": {"a": 3.157, "c": 15.773}, "sites": [["Sc", "2g", 0, 0, 0.2032], ["Sc", "2g", 0, 0, 0.401], ["Zr", "1a", 0, 0, 0], ["Co", "1d", 0.5, 0.5, 0.5], ["Co", "2h", 0.5, 0.5, 0.0976], ["Co", "2h", 0.5, 0.5, 0.3002]], "relaxed_in": "r²SCAN", "starting_structure": "a calculated one from the Alexandria database"}, "values": {"log_moment_slope_with_log_volume": 1.9, "hydrostatic_bulk_modulus_GPa": 107}, "ground_state": {"method": "r²SCAN", "program": "dft", "energy_above_hull_meV_per_atom": 9, "magnetic_order": "ferromagnetic"}, "notes_on_the_results": {"notes": ["With 2% less and more volume (steps of 0.02 in ln V), and the shape and atoms relaxed, in the same magnetic order, the pressure changes by +2.24 and −2.05 GPa, which is a bulk modulus of 107 GPa. Each 1% of volume changes a by 0.32% and c by 0.35%.", "The integral of the spin density's size, which is 1.04 μB per atom, changes by −3.78% when squeezed and by +3.80% when stretched, so d ln m/d ln V is 1.90. The net moment changes by +0.015 and −0.020 μB per formula unit."]}, "run_times": {"this_property": ["r²SCAN relaxation in a fixed cell, 5 runs (10 atoms, 576 k-points, spin-polarised): from 21 s (2 steps) to 31 s (3 steps) on 16 vCPUs (AMD EPYC), summing to 2.1 min."]}}